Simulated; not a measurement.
{"pair": "Na–Sr", "atomic_numbers": [11, 38], "series": ["Short-range repulsion between Na and another atom", "Short-range repulsion between Sr and another atom"], "about": "The energy of two neutral atoms as they're pushed together, over that of the separate atoms in the same method. It sets how an ion scatters and slows in plasma etching, sputtering and implantation. Each value is that of the lowest electronic state found with the nuclei at rest. A real collision can be too fast to stay in that state, and can eject electrons, and in a solid the neighbours change the last few eV.", "method": "All-electron calculations in PySCF, spin-unrestricted, with scalar relativity (spin-free X2C), Gaussian nuclei, density fitting and no spin–orbit coupling. The basis is Dyall's uncontracted all-electron triple-zeta one, to which we added even-tempered diffuse functions, and d and f functions in its gaps. It has no counterpoise correction. Of the functionals, r²SCAN is the main one, and only ωB97M-V has a term for dispersion.", "search": "At each distance r²SCAN searched the spins and the numbers of filled σ, π, δ and φ orbitals, in the like double-zeta basis, with real orbitals and the symmetry C2v. It moved one electron at a time, tried the neighbouring distances' configurations and orbitals, and tried opposite spins on the two atoms. The other methods ranked up to twelve of its configurations within 2 eV of its lowest, in that basis. Its own lowest few and each of theirs were then run in the triple-zeta basis, where each method gives its lowest. They all start from r²SCAN's orbitals, so they can miss a state that it puts higher or lacks, as where Hartree–Fock would part the two spins further, or slide into another of the same symmetry. No solution's stability was tested, so one may be a saddle point, and too high. For each free atom, up to eight within 2 eV were run in every method. A d-block atom was also run from every high-spin filling of its s and d orbitals, and of their hybrids. Under about 100 eV, Hartree–Fock then made a like search of its own for the pair, and gives the lower of its two results. MP2 and CCSD(T) weren't run on that search's states.", "correlated_methods": "CCSD(T) is unrestricted MP2 in the triple-zeta basis, plus the difference between CCSD(T) and MP2 in the double-zeta one, without its highest empty orbitals. For the pair it's the lowest over the configurations that are lowest in r²SCAN, ωB97M-V or MP2. A run with an amplitude over 0.6 has broken down, and isn't counted, for the pair or for an atom. CCSD(T) also needs the same Hartree–Fock determinant in both bases. So under 100 eV it isn't given where a jump in the difference between their MP2 correlation energies suggests otherwise, as at about 0.2% of points. MP2 and CCSD(T) correlate the outer 29 of the 49 electrons, and are given only at distances where a gap still lies between those and the rest. In MP2 tests of four heavy pairs that freeze shallow shells, that raised the repulsion by up to 4% at 20 to 110 eV, and by up to 16% at a few eV.", "formulas": "ZBL, Kr–C and Molière aren't calculations of this pair. They're the general screened Coulomb formulas that simulators of sputtering and implantation use, with the last two on Firsov's screening length, as in SDTrimSP's manual (Mutzke et al., report IPP 2019-02).", "numerical_checks": "A sample of 89 pairs was searched again, about twice as widely. Atoms with open d shells are the hardest to search, and there is one such atom in 39 of those pairs, and two in 14. Of the sample's 1845 distances, the second search was over 0.05 eV lower at 5 (at worst by 0.08 eV, for Mg–La at 2.2 Å, or 4% of its energy of 2.11 eV), and the first at 4 (at worst by 0.12 eV, for Br–Zr at 2 Å, or 7.1% of its energy of -1.67 eV). At 24 test geometries of 12 pairs, a much finer grid, exact integrals on the same density, and dropping fewer nearly dependent functions each moved r²SCAN's repulsion by at most 0.004 eV, and at most 0.7%.", "lab_check": "This sort of pair hasn't been checked against measurements, which we have only for pairs of noble gases. Pairs of noble gases missed our check against 26 curves of 14 pairs, which were fitted to the scattering of fast beams between 1954 and 1974, and mostly come from one review (Leonas, Sov. Phys. Usp. 15, 266 (1973)). At the middles of those curves, from 0.4 to 78 eV, r²SCAN's closest approach is off by a mean 5.4% (the mark was 5%, the signed mean is +3.7% and the worst 13%), CCSD(T)'s by 5.4% and the ZBL formula's by 9.7%. In its changes between pairs, of a mean 0.61 Å, r²SCAN is off by 21% (the mark was a third), with the right sign in 219 of the 222 over 0.1 Å.", "free_atoms_in_r²SCAN": {"Na": {"spin": 1, "highest_filled_level_eV": -3.11}, "Sr": {"spin": 0, "highest_filled_level_eV": -3.58}}, "energies_eV": [{"distance_Å": 0.2, "r²SCAN": 7996.3, "LDA": 7981.9, "PBE0": 7994.5, "ωB97M-V": 7998.2, "Hartree–Fock": 8008.5, "ZBL": 7842.2, "Kr–C": 7854.2, "Molière": 7603.2}, {"distance_Å": 0.25, "r²SCAN": 5012.9, "LDA": 5001.6, "PBE0": 5011.7, "ωB97M-V": 5014.8, "Hartree–Fock": 5023.6, "ZBL": 4877.5, "Kr–C": 4937.5, "Molière": 4865.5}, {"distance_Å": 0.3, "r²SCAN": 3279.6, "LDA": 3270.0, "PBE0": 3278.3, "ωB97M-V": 3280.8, "Hartree–Fock": 3287.6, "MP2": 3282.5, "CCSD(T)": 3283.0, "ZBL": 3207.8, "Kr–C": 3283.5, "Molière": 3323.0}, {"distance_Å": 0.35, "r²SCAN": 2235.8, "LDA": 2227.4, "PBE0": 2234.6, "ωB97M-V": 2236.7, "Hartree–Fock": 2242.2, "MP2": 2237.9, "CCSD(T)": 2238.1, "ZBL": 2198.8, "Kr–C": 2271.9, "Molière": 2376.1}, {"distance_Å": 0.4, "r²SCAN": 1587.0, "LDA": 1579.5, "PBE0": 1586.1, "ωB97M-V": 1588.0, "Hartree–Fock": 1593.0, "MP2": 1588.9, "CCSD(T)": 1589.1, "ZBL": 1556.6, "Kr–C": 1619.8, "Molière": 1756.1}, {"distance_Å": 0.45, "r²SCAN": 1167.6, "LDA": 1160.8, "PBE0": 1166.8, "ωB97M-V": 1168.6, "Hartree–Fock": 1173.8, "MP2": 1169.4, "CCSD(T)": 1169.8, "ZBL": 1131.1, "Kr–C": 1182.7, "Molière": 1329.7}, {"distance_Å": 0.5, "r²SCAN": 880.9, "LDA": 874.8, "PBE0": 880.4, "ωB97M-V": 882.0, "Hartree–Fock": 887.5, "MP2": 882.8, "CCSD(T)": 883.2, "ZBL": 839.8, "Kr–C": 880.6, "Molière": 1025.4}, {"distance_Å": 0.6, "r²SCAN": 510.6, "LDA": 506.2, "PBE0": 510.4, "ωB97M-V": 511.7, "Hartree–Fock": 515.2, "MP2": 511.7, "CCSD(T)": 512.0, "ZBL": 487.1, "Kr–C": 511.9, "Molière": 633.7}, {"distance_Å": 0.7, "r²SCAN": 299.6, "LDA": 296.6, "PBE0": 299.5, "ωB97M-V": 300.7, "Hartree–Fock": 302.7, "MP2": 300.5, "CCSD(T)": 300.7, "ZBL": 297.5, "Kr–C": 312.9, "Molière": 405.6}, {"distance_Å": 0.8, "r²SCAN": 185.3, "LDA": 183.0, "PBE0": 185.3, "ωB97M-V": 186.1, "Hartree–Fock": 187.7, "MP2": 186.2, "CCSD(T)": 185.9, "ZBL": 188.9, "Kr–C": 198.7, "Molière": 265.8}, {"distance_Å": 0.9, "r²SCAN": 121.3, "LDA": 119.3, "PBE0": 121.3, "ωB97M-V": 121.9, "Hartree–Fock": 123.7, "MP2": 122.3, "CCSD(T)": 122.0, "ZBL": 123.5, "Kr–C": 130.0, "Molière": 177.2}, {"distance_Å": 1.0, "r²SCAN": 83.27, "LDA": 81.56, "PBE0": 83.36, "ωB97M-V": 83.86, "Hartree–Fock": 85.79, "MP2": 84.38, "CCSD(T)": 84.06, "ZBL": 82.7, "Kr–C": 87.03, "Molière": 119.7}, {"distance_Å": 1.1, "r²SCAN": 58.78, "LDA": 57.24, "PBE0": 58.9, "ωB97M-V": 59.35, "Hartree–Fock": 61.17, "MP2": 59.89, "CCSD(T)": 59.64, "ZBL": 56.51, "Kr–C": 59.34, "Molière": 81.65}, {"distance_Å": 1.2, "r²SCAN": 41.88, "LDA": 40.52, "PBE0": 42.02, "ωB97M-V": 42.44, "Hartree–Fock": 43.99, "MP2": 42.76, "CCSD(T)": 42.68, "ZBL": 39.28, "Kr–C": 41.05, "Molière": 56.17}, {"distance_Å": 1.3, "r²SCAN": 29.91, "LDA": 28.75, "PBE0": 30.08, "ωB97M-V": 30.46, "Hartree–Fock": 31.69, "MP2": 30.6, "CCSD(T)": 30.47, "ZBL": 27.74, "Kr–C": 28.72, "Molière": 38.92}, {"distance_Å": 1.4, "r²SCAN": 21.39, "LDA": 20.43, "PBE0": 21.5, "ωB97M-V": 21.8, "Hartree–Fock": 22.91, "MP2": 21.83, "CCSD(T)": 21.83, "ZBL": 19.87, "Kr–C": 20.28, "Molière": 27.13}, {"distance_Å": 1.5, "r²SCAN": 15.33, "LDA": 14.54, "PBE0": 15.49, "ωB97M-V": 15.78, "Hartree–Fock": 16.71, "MP2": 15.8, "CCSD(T)": 15.78, "ZBL": 14.41, "Kr–C": 14.42, "Molière": 19.01}, {"distance_Å": 1.6, "r²SCAN": 11.11, "LDA": 10.48, "PBE0": 11.29, "ωB97M-V": 11.62, "Hartree–Fock": 12.36, "MP2": 11.64, "CCSD(T)": 11.59, "ZBL": 10.58, "Kr–C": 10.32, "Molière": 13.37}, {"distance_Å": 1.8, "r²SCAN": 6.136, "LDA": 5.757, "PBE0": 6.358, "ωB97M-V": 6.662, "Hartree–Fock": 7.168, "MP2": 6.766, "CCSD(T)": 6.675, "ZBL": 5.896, "Kr–C": 5.365, "Molière": 6.698}, {"distance_Å": 2.0, "r²SCAN": 3.671, "LDA": 3.453, "PBE0": 3.899, "ωB97M-V": 4.2, "Hartree–Fock": 4.531, "MP2": 4.307, "CCSD(T)": 4.195, "ZBL": 3.412, "Kr–C": 2.831, "Molière": 3.397}, {"distance_Å": 2.2, "r²SCAN": 2.345, "LDA": 2.22, "PBE0": 2.558, "ωB97M-V": 2.75, "Hartree–Fock": 3.078, "MP2": 2.885, "CCSD(T)": 2.773, "ZBL": 2.039, "Kr–C": 1.51, "Molière": 1.74}, {"distance_Å": 2.4, "r²SCAN": 1.556, "LDA": 1.394, "PBE0": 1.724, "ωB97M-V": 1.762, "Hartree–Fock": 2.186, "MP2": 1.931, "CCSD(T)": 1.827, "ZBL": 1.25, "Kr–C": 0.813, "Molière": 0.899}, {"distance_Å": 2.6, "r²SCAN": 0.985, "LDA": 0.733, "PBE0": 1.017, "ωB97M-V": 1.056, "Hartree–Fock": 1.55, "MP2": 1.245, "CCSD(T)": 1.148, "ZBL": 0.783, "Kr–C": 0.441, "Molière": 0.467}, {"distance_Å": 2.8, "r²SCAN": 0.483, "LDA": 0.278, "PBE0": 0.512, "ωB97M-V": 0.562, "Hartree–Fock": 1.004, "MP2": 0.759, "CCSD(T)": 0.649, "ZBL": 0.499, "Kr–C": 0.241, "Molière": 0.245}, {"distance_Å": 3.0, "r²SCAN": 0.13, "LDA": -0.021, "PBE0": 0.167, "ωB97M-V": 0.235, "Hartree–Fock": 0.609, "MP2": 0.431, "CCSD(T)": 0.275, "ZBL": 0.322, "Kr–C": 0.132, "Molière": 0.129}, {"distance_Å": 3.25, "r²SCAN": -0.144, "LDA": -0.235, "PBE0": -0.095, "ωB97M-V": 0.001, "Hartree–Fock": 0.285, "MP2": 0.186, "CCSD(T)": 0.024, "ZBL": 0.189, "Kr–C": 0.063, "Molière": 0.058}, {"distance_Å": 3.5, "r²SCAN": -0.283, "LDA": -0.331, "PBE0": -0.225, "ωB97M-V": -0.104, "Hartree–Fock": 0.098, "MP2": 0.068, "CCSD(T)": -0.099, "ZBL": 0.112, "Kr–C": 0.03, "Molière": 0.026}], "closest_approach": {"about": "The turning point of a head-on collision with that energy in the centre-of-mass frame, by interpolating each method's energies.", "values": [{"energy_eV": 1, "distance_Å": {"r²SCAN": 2.595, "LDA": 2.511, "PBE0": 2.606, "ωB97M-V": 2.619, "Hartree–Fock": 2.802, "MP2": 2.692, "CCSD(T)": 2.653, "ZBL": 2.494, "Kr–C": 2.333, "Molière": 2.367}, "formulas'_errors_in_%_of_r²SCAN's_distance": {"ZBL": -3.9, "Kr–C": -10.1, "Molière": -8.8}, "of_the_methods_but_Hartree–Fock": {"spread_in_%_of_r²SCAN's_distance": 6.9, "against_ZBL": "all stop the atoms farther apart"}}, {"energy_eV": 3, "distance_Å": {"r²SCAN": 2.087, "LDA": 2.062, "PBE0": 2.122, "ωB97M-V": 2.159, "Hartree–Fock": 2.214, "MP2": 2.18, "CCSD(T)": 2.162, "ZBL": 2.049, "Kr–C": 1.982, "Molière": 2.037}, "formulas'_errors_in_%_of_r²SCAN's_distance": {"ZBL": -1.8, "Kr–C": -5.1, "Molière": -2.4}, "of_the_methods_but_Hartree–Fock": {"spread_in_%_of_r²SCAN's_distance": 5.7, "against_ZBL": "all stop the atoms farther apart"}}, {"energy_eV": 10, "distance_Å": {"r²SCAN": 1.634, "LDA": 1.615, "PBE0": 1.64, "ωB97M-V": 1.651, "Hartree–Fock": 1.674, "MP2": 1.653, "CCSD(T)": 1.651, "ZBL": 1.619, "Kr–C": 1.61, "Molière": 1.684}, "formulas'_errors_in_%_of_r²SCAN's_distance": {"ZBL": -0.9, "Kr–C": -1.5, "Molière": 3.0}, "of_the_methods_but_Hartree–Fock": {"spread_in_%_of_r²SCAN's_distance": 2.3, "against_ZBL": "they disagree on the sign"}}, {"energy_eV": 30, "distance_Å": {"r²SCAN": 1.299, "LDA": 1.288, "PBE0": 1.301, "ωB97M-V": 1.305, "Hartree–Fock": 1.317, "MP2": 1.306, "CCSD(T)": 1.305, "ZBL": 1.277, "Kr–C": 1.288, "Molière": 1.372}, "formulas'_errors_in_%_of_r²SCAN's_distance": {"ZBL": -1.7, "Kr–C": -0.9, "Molière": 5.6}, "of_the_methods_but_Hartree–Fock": {"spread_in_%_of_r²SCAN's_distance": 1.4, "against_ZBL": "all stop the atoms farther apart"}}, {"energy_eV": 100, "distance_Å": {"r²SCAN": 0.95, "LDA": 0.945, "PBE0": 0.95, "ωB97M-V": 0.952, "Hartree–Fock": 0.957, "MP2": 0.953, "CCSD(T)": 0.952, "ZBL": 0.952, "Kr–C": 0.965, "Molière": 1.047}, "formulas'_errors_in_%_of_r²SCAN's_distance": {"ZBL": 0.2, "Kr–C": 1.5, "Molière": 10.2}, "of_the_methods_but_Hartree–Fock": {"spread_in_%_of_r²SCAN's_distance": 0.8, "against_ZBL": "they disagree on the sign"}}, {"energy_eV": 300, "distance_Å": {"r²SCAN": 0.7, "LDA": 0.698, "PBE0": 0.7, "ωB97M-V": 0.7, "Hartree–Fock": 0.702, "MP2": 0.7, "CCSD(T)": 0.7, "ZBL": 0.698, "Kr–C": 0.709, "Molière": 0.771}, "formulas'_errors_in_%_of_r²SCAN's_distance": {"ZBL": -0.2, "Kr–C": 1.3, "Molière": 10.2}, "of_the_methods_but_Hartree–Fock": {"spread_in_%_of_r²SCAN's_distance": 0.4, "against_ZBL": "they disagree on the sign"}}, {"energy_eV": 1000, "distance_Å": {"r²SCAN": 0.4773, "LDA": 0.4761, "PBE0": 0.4772, "ωB97M-V": 0.4775, "Hartree–Fock": 0.4784, "MP2": 0.4776, "CCSD(T)": 0.4777, "ZBL": 0.4703, "Kr–C": 0.4781, "Molière": 0.505}, "formulas'_errors_in_%_of_r²SCAN's_distance": {"ZBL": -1.5, "Kr–C": 0.2, "Molière": 5.8}, "of_the_methods_but_Hartree–Fock": {"spread_in_%_of_r²SCAN's_distance": 0.3, "against_ZBL": "all stop the atoms farther apart"}}, {"energy_eV": 3000, "distance_Å": {"r²SCAN": 0.3112, "LDA": 0.3108, "PBE0": 0.3111, "ωB97M-V": 0.3112, "Hartree–Fock": 0.3115, "MP2": 0.3112, "CCSD(T)": 0.3112, "ZBL": 0.3085, "Kr–C": 0.3118, "Molière": 0.3146}, "formulas'_errors_in_%_of_r²SCAN's_distance": {"ZBL": -0.9, "Kr–C": 0.2, "Molière": 1.1}, "of_the_methods_but_Hartree–Fock": {"spread_in_%_of_r²SCAN's_distance": 0.1, "against_ZBL": "all stop the atoms farther apart"}}]}, "momentum_transfer_cross_section": {"about": "The classical scattering integral of 1 − cos θ over the impact area, at that energy in the centre-of-mass frame, by our own quadrature. A calculated curve counts only where it's positive, so the pair's attraction is left out. The nuclear stopping is the energy that the moving atom loses to one at rest, integrated over the impact area, and so is that area times half its loss in a head-on collision. It's for the elements' mean masses, and leaves out electronic stopping.", "values": [{"energy_eV": 100, "area_Å²": {"r²SCAN": 3.48, "LDA": 3.44, "PBE0": 3.48, "ωB97M-V": 3.5, "Hartree–Fock": 3.55, "MP2": 3.51, "CCSD(T)": 3.5, "ZBL": 3.43, "Kr–C": 3.52, "Molière": 4.1}, "formulas'_errors_in_%_of_r²SCAN's_area": {"ZBL": -1.7, "Kr–C": 1.0, "Molière": 17.6}, "nuclear_stopping": {"Na on Sr": {"energy_in_the_laboratory_eV": 126, "eV_Å²": {"r²SCAN": 145.0, "ZBL": 142.0}}, "Sr on Na": {"energy_in_the_laboratory_eV": 481, "eV_Å²": {"r²SCAN": 552.0, "ZBL": 543.0}}}}, {"energy_eV": 300, "area_Å²": {"r²SCAN": 1.9, "LDA": 1.89, "PBE0": 1.9, "ωB97M-V": 1.9, "Hartree–Fock": 1.91, "MP2": 1.9, "CCSD(T)": 1.9, "ZBL": 1.91, "Kr–C": 1.97, "Molière": 2.34}, "formulas'_errors_in_%_of_r²SCAN's_area": {"ZBL": 0.6, "Kr–C": 3.8, "Molière": 23.1}, "nuclear_stopping": {"Na on Sr": {"energy_in_the_laboratory_eV": 379, "eV_Å²": {"r²SCAN": 237.0, "ZBL": 238.0}}, "Sr on Na": {"energy_in_the_laboratory_eV": 1443, "eV_Å²": {"r²SCAN": 902.0, "ZBL": 908.0}}}}, {"energy_eV": 1000, "area_Å²": {"r²SCAN": 0.935, "LDA": 0.93, "PBE0": 0.935, "ωB97M-V": 0.936, "Hartree–Fock": 0.94, "MP2": 0.936, "CCSD(T)": 0.936, "ZBL": 0.91, "Kr–C": 0.941, "Molière": 1.09}, "formulas'_errors_in_%_of_r²SCAN's_area": {"ZBL": -2.7, "Kr–C": 0.6, "Molière": 16.1}, "nuclear_stopping": {"Na on Sr": {"energy_in_the_laboratory_eV": 1262, "eV_Å²": {"r²SCAN": 389.0, "ZBL": 378.0}}, "Sr on Na": {"energy_in_the_laboratory_eV": 4811, "eV_Å²": {"r²SCAN": 1480.0, "ZBL": 1440.0}}}}, {"energy_eV": 3000, "area_Å²": {"r²SCAN": 0.423, "LDA": 0.421, "PBE0": 0.423, "ωB97M-V": 0.423, "Hartree–Fock": 0.424, "MP2": 0.423, "CCSD(T)": 0.423, "ZBL": 0.415, "Kr–C": 0.427, "Molière": 0.457}, "formulas'_errors_in_%_of_r²SCAN's_area": {"ZBL": -1.8, "Kr–C": 1.1, "Molière": 8.0}, "nuclear_stopping": {"Na on Sr": {"energy_in_the_laboratory_eV": 3787, "eV_Å²": {"r²SCAN": 527.0, "ZBL": 518.0}}, "Sr on Na": {"energy_in_the_laboratory_eV": 14434, "eV_Å²": {"r²SCAN": 2010.0, "ZBL": 1970.0}}}}]}, "electronic_states": {"about": "In r²SCAN. The screening is the energy as a share of the bare nuclei's repulsion. The spin is the excess of electrons with one spin over those with the other, or 2S. Where S² is well over S(S + 1), the determinant mixes several spin states, and its spin needn't be the true ground state's. Other methods' spins are given where their lowest configuration's differs. A dipole is positive if the second atom's end is. The next configuration's energy is over the lowest's, and is given only where one that was run lies within 1 eV. It has to differ in its numbers of σ, π, δ or φ electrons, or of doubly filled orbitals.", "values": [{"distance_Å": 0.2, "screening": 0.266, "electrons": "21 σ, 20 π, 8 δ", "spin": 1, "S²": 0.75, "highest_filled_level_eV": -4.51, "dipole_D": 0.04, "starts_tried": 6}, {"distance_Å": 0.25, "screening": 0.208, "electrons": "21 σ, 20 π, 8 δ", "spin": 1, "S²": 0.75, "highest_filled_level_eV": -3.61, "dipole_D": 0.44, "next_configuration_eV": 0.17, "starts_tried": 13}, {"distance_Å": 0.3, "screening": 0.163, "electrons": "22 σ, 20 π, 7 δ", "spin": 1, "S²": 0.75, "highest_filled_level_eV": -4.72, "dipole_D": 2.76, "starts_tried": 7}, {"distance_Å": 0.35, "screening": 0.13, "electrons": "22 σ, 20 π, 7 δ", "spin": 1, "S²": 0.75, "highest_filled_level_eV": -4.1, "dipole_D": 3.18, "starts_tried": 13}, {"distance_Å": 0.4, "screening": 0.105, "electrons": "22 σ, 20 π, 7 δ", "spin": 1, "S²": 0.75, "highest_filled_level_eV": -3.82, "dipole_D": 3.49, "starts_tried": 14}, {"distance_Å": 0.45, "screening": 0.0873, "electrons": "22 σ, 20 π, 7 δ", "spin": 1, "S²": 0.75, "highest_filled_level_eV": -3.58, "dipole_D": 3.58, "starts_tried": 14}, {"distance_Å": 0.5, "screening": 0.0732, "electrons": "22 σ, 20 π, 7 δ", "spin": 1, "S²": 0.75, "highest_filled_level_eV": -3.12, "dipole_D": 3.3, "starts_tried": 15}, {"distance_Å": 0.6, "screening": 0.0509, "electrons": "22 σ, 20 π, 7 δ", "spin": 1, "S²": 0.76, "highest_filled_level_eV": -1.72, "dipole_D": 1.01, "spin_in_other_methods": {"Hartree–Fock": 3}, "next_configuration_eV": 0.19, "starts_tried": 18}, {"distance_Å": 0.7, "screening": 0.0348, "electrons": "23 σ, 20 π, 6 δ", "spin": 3, "S²": 3.75, "highest_filled_level_eV": -2.95, "dipole_D": 2.38, "next_configuration_eV": 0.65, "starts_tried": 20}, {"distance_Å": 0.8, "screening": 0.0246, "electrons": "23 σ, 20 π, 6 δ", "spin": 3, "S²": 3.75, "highest_filled_level_eV": -2.36, "dipole_D": 2.13, "spin_in_other_methods": {"PBE0": 1, "ωB97M-V": 1, "MP2": 1, "CCSD(T)": 1}, "next_configuration_eV": 0.01, "starts_tried": 22}, {"distance_Å": 0.9, "screening": 0.0181, "electrons": "24 σ, 20 π, 5 δ", "spin": 1, "S²": 0.83, "highest_filled_level_eV": -3.71, "dipole_D": 2.48, "spin_in_other_methods": {"Hartree–Fock": 3}, "next_configuration_eV": 0.53, "starts_tried": 20}, {"distance_Å": 1.0, "screening": 0.0138, "electrons": "24 σ, 20 π, 5 δ", "spin": 1, "S²": 0.83, "highest_filled_level_eV": -3.16, "dipole_D": 2.33, "next_configuration_eV": 0.63, "starts_tried": 14}, {"distance_Å": 1.1, "screening": 0.0107, "electrons": "24 σ, 20 π, 5 δ", "spin": 1, "S²": 0.83, "highest_filled_level_eV": -2.64, "dipole_D": 2.27, "next_configuration_eV": 0.43, "starts_tried": 19}, {"distance_Å": 1.2, "screening": 0.00835, "electrons": "24 σ, 20 π, 5 δ", "spin": 1, "S²": 0.83, "highest_filled_level_eV": -2.26, "dipole_D": 2.29, "next_configuration_eV": 0.25, "starts_tried": 19}, {"distance_Å": 1.3, "screening": 0.00646, "electrons": "24 σ, 20 π, 5 δ", "spin": 1, "S²": 0.83, "highest_filled_level_eV": -2.02, "dipole_D": 2.29, "next_configuration_eV": 0.09, "starts_tried": 23}, {"distance_Å": 1.4, "screening": 0.00498, "electrons": "24 σ, 21 π, 4 δ", "spin": 1, "S²": 0.93, "highest_filled_level_eV": -2.37, "dipole_D": 3.06, "next_configuration_eV": 0.08, "starts_tried": 19}, {"distance_Å": 1.5, "screening": 0.00382, "electrons": "24 σ, 21 π, 4 δ", "spin": 1, "S²": 0.91, "highest_filled_level_eV": -2.36, "dipole_D": 2.75, "next_configuration_eV": 0.16, "starts_tried": 19}, {"distance_Å": 1.6, "screening": 0.00295, "electrons": "24 σ, 21 π, 4 δ", "spin": 1, "S²": 0.9, "highest_filled_level_eV": -2.39, "dipole_D": 2.38, "next_configuration_eV": 0.25, "starts_tried": 18}, {"distance_Å": 1.8, "screening": 0.00184, "electrons": "24 σ, 21 π, 4 δ", "spin": 1, "S²": 0.9, "highest_filled_level_eV": -2.5, "dipole_D": 1.7, "next_configuration_eV": 0.35, "starts_tried": 18}, {"distance_Å": 2.0, "screening": 0.00122, "electrons": "24 σ, 21 π, 4 δ", "spin": 1, "S²": 0.92, "highest_filled_level_eV": -2.55, "dipole_D": 1.17, "next_configuration_eV": 0.36, "starts_tried": 18}, {"distance_Å": 2.2, "screening": 0.000857, "electrons": "24 σ, 21 π, 4 δ", "spin": 1, "S²": 0.93, "highest_filled_level_eV": -2.51, "dipole_D": 0.8, "next_configuration_eV": 0.28, "starts_tried": 18}, {"distance_Å": 2.4, "screening": 0.00062, "electrons": "24 σ, 21 π, 4 δ", "spin": 1, "S²": 0.94, "highest_filled_level_eV": -2.41, "dipole_D": 0.56, "next_configuration_eV": 0.12, "starts_tried": 18}, {"distance_Å": 2.6, "screening": 0.000426, "electrons": "25 σ, 20 π, 4 δ", "spin": 1, "S²": 0.78, "highest_filled_level_eV": -2.74, "dipole_D": 0.13, "next_configuration_eV": 0.07, "starts_tried": 18}, {"distance_Å": 2.8, "screening": 0.000225, "electrons": "25 σ, 20 π, 4 δ", "spin": 1, "S²": 0.78, "highest_filled_level_eV": -2.73, "dipole_D": -0.1, "next_configuration_eV": 0.25, "starts_tried": 18}, {"distance_Å": 3.0, "screening": 6.48e-05, "electrons": "25 σ, 20 π, 4 δ", "spin": 1, "S²": 0.78, "highest_filled_level_eV": -2.74, "dipole_D": -0.28, "next_configuration_eV": 0.42, "starts_tried": 14}, {"distance_Å": 3.25, "screening": -7.75e-05, "electrons": "25 σ, 20 π, 4 δ", "spin": 1, "S²": 0.78, "highest_filled_level_eV": -2.77, "dipole_D": -0.38, "next_configuration_eV": 0.6, "starts_tried": 14}, {"distance_Å": 3.5, "screening": -0.000164, "electrons": "25 σ, 20 π, 4 δ", "spin": 1, "S²": 0.79, "highest_filled_level_eV": -2.81, "dipole_D": -0.45, "next_configuration_eV": 0.75, "starts_tried": 14}]}, "convergence_with_the_basis": [{"distance_Å": 0.3, "r²SCAN_eV": {"double_zeta": 3304.2, "triple_zeta": 3279.6, "quadruple_zeta": 3277.9}, "triple_over_quadruple_in_%": 0.1}, {"distance_Å": 0.7, "r²SCAN_eV": {"double_zeta": 301.4, "triple_zeta": 299.6, "quadruple_zeta": 299.3}, "triple_over_quadruple_in_%": 0.1}, {"distance_Å": 1.3, "r²SCAN_eV": {"double_zeta": 30.22, "triple_zeta": 29.91, "quadruple_zeta": 29.77}, "triple_over_quadruple_in_%": 0.5}, {"distance_Å": 2.0, "r²SCAN_eV": {"double_zeta": 3.709, "triple_zeta": 3.671, "quadruple_zeta": 3.644}, "triple_over_quadruple_in_%": 0.7}], "against_VASP": {"about": "How close VASP's PAW files can come. These are other runs than those above: r²SCAN without spin and with Fermi smearing of 0.3 eV, for the pair and its atoms, so that both codes treat spin and occupations alike. The values are free energies. VASP had its PBE-made files, a cubic box of 11 Å and the stated cutoff. Its error is against PySCF with all electrons, and includes those of its frozen cores, its overlapping spheres, its cutoff and its box, and that of PySCF's basis. The box's reached 3.5% in tests with Cs, at 3 eV. VASP's error is given as a percentage only where the all-electron repulsion is over 3 eV. A null is a run that didn't converge or finish, as VASP's may not where its spheres overlap far.", "values": [{"distance_Å": 0.8, "all_electrons_eV": 185.2, "VASP_eV": {"Na and Sr_sv at 400 eV": 46.18, "Na_pv and Sr_sv at 400 eV": 195.1, "Na_sv_GW and Sr_sv_GW at 900 eV": 255.7}, "error_in_%": {"Na and Sr_sv at 400 eV": -75.1, "Na_pv and Sr_sv at 400 eV": 5.3, "Na_sv_GW and Sr_sv_GW at 900 eV": 38.1}}, {"distance_Å": 0.9, "all_electrons_eV": 121.3, "VASP_eV": {"Na and Sr_sv at 400 eV": 39.13, "Na_pv and Sr_sv at 400 eV": 134.9, "Na_sv_GW and Sr_sv_GW at 900 eV": 170.2}, "error_in_%": {"Na and Sr_sv at 400 eV": -67.7, "Na_pv and Sr_sv at 400 eV": 11.2, "Na_sv_GW and Sr_sv_GW at 900 eV": 40.3}}, {"distance_Å": 1.0, "all_electrons_eV": 83.24, "VASP_eV": {"Na and Sr_sv at 400 eV": 39.66, "Na_pv and Sr_sv at 400 eV": 99.5, "Na_sv_GW and Sr_sv_GW at 900 eV": 112.1}, "error_in_%": {"Na and Sr_sv at 400 eV": -52.4, "Na_pv and Sr_sv at 400 eV": 19.5, "Na_sv_GW and Sr_sv_GW at 900 eV": 34.6}}, {"distance_Å": 1.1, "all_electrons_eV": 58.65, "VASP_eV": {"Na and Sr_sv at 400 eV": 41.64, "Na_pv and Sr_sv at 400 eV": 72.39, "Na_sv_GW and Sr_sv_GW at 900 eV": 73.0}, "error_in_%": {"Na and Sr_sv at 400 eV": -29.0, "Na_pv and Sr_sv at 400 eV": 23.4, "Na_sv_GW and Sr_sv_GW at 900 eV": 24.5}}, {"distance_Å": 1.2, "all_electrons_eV": 41.64, "VASP_eV": {"Na and Sr_sv at 400 eV": 37.7, "Na_pv and Sr_sv at 400 eV": 49.94, "Na_sv_GW and Sr_sv_GW at 900 eV": 47.66}, "error_in_%": {"Na and Sr_sv at 400 eV": -9.5, "Na_pv and Sr_sv at 400 eV": 19.9, "Na_sv_GW and Sr_sv_GW at 900 eV": 14.4}}, {"distance_Å": 1.3, "all_electrons_eV": 29.56, "VASP_eV": {"Na and Sr_sv at 400 eV": 29.37, "Na_pv and Sr_sv at 400 eV": 33.64, "Na_sv_GW and Sr_sv_GW at 900 eV": 31.63}, "error_in_%": {"Na and Sr_sv at 400 eV": -0.6, "Na_pv and Sr_sv at 400 eV": 13.8, "Na_sv_GW and Sr_sv_GW at 900 eV": 7.0}}, {"distance_Å": 1.4, "all_electrons_eV": 20.99, "VASP_eV": {"Na and Sr_sv at 400 eV": 21.54, "Na_pv and Sr_sv at 400 eV": 22.73, "Na_sv_GW and Sr_sv_GW at 900 eV": 21.57}, "error_in_%": {"Na and Sr_sv at 400 eV": 2.6, "Na_pv and Sr_sv at 400 eV": 8.3, "Na_sv_GW and Sr_sv_GW at 900 eV": 2.7}}, {"distance_Å": 1.5, "all_electrons_eV": 14.99, "VASP_eV": {"Na and Sr_sv at 400 eV": 15.52, "Na_pv and Sr_sv at 400 eV": 15.66, "Na_sv_GW and Sr_sv_GW at 900 eV": 15.18}, "error_in_%": {"Na and Sr_sv at 400 eV": 3.5, "Na_pv and Sr_sv at 400 eV": 4.5, "Na_sv_GW and Sr_sv_GW at 900 eV": 1.3}}, {"distance_Å": 1.6, "all_electrons_eV": 10.81, "VASP_eV": {"Na and Sr_sv at 400 eV": 11.17, "Na_pv and Sr_sv at 400 eV": 11.09, "Na_sv_GW and Sr_sv_GW at 900 eV": 10.98}, "error_in_%": {"Na and Sr_sv at 400 eV": 3.3, "Na_pv and Sr_sv at 400 eV": 2.6, "Na_sv_GW and Sr_sv_GW at 900 eV": 1.6}}, {"distance_Å": 1.8, "all_electrons_eV": 5.89, "VASP_eV": {"Na and Sr_sv at 400 eV": 5.963, "Na_pv and Sr_sv at 400 eV": 6.002, "Na_sv_GW and Sr_sv_GW at 900 eV": 6.063}, "error_in_%": {"Na and Sr_sv at 400 eV": 1.2, "Na_pv and Sr_sv at 400 eV": 1.9, "Na_sv_GW and Sr_sv_GW at 900 eV": 2.9}}, {"distance_Å": 2.0, "all_electrons_eV": 3.438, "VASP_eV": {"Na and Sr_sv at 400 eV": 3.41, "Na_pv and Sr_sv at 400 eV": 3.489, "Na_sv_GW and Sr_sv_GW at 900 eV": 3.526}, "error_in_%": {"Na and Sr_sv at 400 eV": -0.8, "Na_pv and Sr_sv at 400 eV": 1.5, "Na_sv_GW and Sr_sv_GW at 900 eV": 2.6}}]}, "run_times": ["a free atom's levels in PySCF, in r²SCAN and then Hartree–Fock, to choose its frozen core, 2 runs (1 atoms): 3 s each on 16 vCPUs (AMD EPYC).", "all-electron runs of a free atom in PySCF: a search of its configurations in r²SCAN, and then LDA, PBE0, ωB97M-V, Hartree–Fock, MP2 and CCSD(T), 2 runs (1 atoms): 14 to 43 s each on 16 vCPUs (AMD EPYC).", "all-electron runs of the pair at each distance in PySCF: a search of its configurations in r²SCAN, and then LDA, PBE0, ωB97M-V, Hartree–Fock, MP2 and CCSD(T) (2 atoms): 3,440 s on 32 vCPUs (AMD EPYC).", "a search of the pair's configurations, in all-electron Hartree–Fock in PySCF (2 atoms): 741 s on 16 vCPUs (AMD EPYC).", "all-electron r²SCAN single points without spin in PySCF, of the pair and its atoms (2 atoms): 79 s on 16 vCPUs (Intel Xeon)."]}